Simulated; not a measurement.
{"formula": "NiCu2", "space_group": "C2/m", "property": "magnetic moments under pressure", "method": {"name": "r²SCAN, from cells of slightly less and more volume with the shape and atoms relaxed, at 0 K", "program": "dft", "known_error": "In our tests of r²SCAN on three strongly magnetic metals, the net moment's fall with pressure was within 12% of the measured one in two of them, but three times too small in YFe₂, and in 29 crystals whose d ln m/d ln V was 1 or more, another meta-GGA found no magnetic order in half, and typically differed by a factor of two in the rest."}, "caution": "The crystal's structure or ground state is in some doubt; see the notes after the results.", "structure": {"cell": {"a": 9.31, "b": 2.491, "c": 5.947, "beta": 105.58}, "sites": [["Ni", "4i", 0.1965, 0, 0.1337], ["Cu", "4i", 0.1403, 0, 0.5291], ["Cu", "4i", 0.474, 0, 0.1933]], "relaxed_in": "r²SCAN", "starting_structure": "a calculated one from the Alexandria database"}, "values": {"log_moment_slope_with_log_volume": 3.38, "hydrostatic_bulk_modulus_GPa": 181}, "ground_state": {"method": "r²SCAN", "program": "dft", "energy_above_hull_meV_per_atom": 43, "magnetic_order": "antiferromagnetic", "kind_of_order_is_decided_in_this_method": false}, "notes_on_the_results": {"notes": ["With 2% less and more volume (steps of 0.02 in ln V), and the shape and atoms relaxed, in the same magnetic order, the pressure changes by +3.80 and −3.43 GPa, which is a bulk modulus of 181 GPa. Each 1% of volume changes a by 0.35%, b by 0.34% and c by 0.32%, and the angles too.", "The integral of the spin density's size, which is 0.14 μB per atom, changes by −6.55% when squeezed and by +6.96% when stretched, so d ln m/d ln V is 3.38.", "The remaining notes are on the crystal's structure and ground state.", "Another structure of this formula, one from Alexandria in space group P-3m1, lies 22 meV per atom below the crystal.", "The magnetic order is undecided, since the lowest states are too close to rank with confidence. DFT often gives a metal weak moments that the real one lacks, so this one's may not be real."]}, "run_times": {"this_property": ["r²SCAN relaxation in a fixed cell, 9 runs (12 atoms, 800 k-points, spin-polarised): from 43 s (1 step) to 1.8 min (3 steps) on 16 vCPUs (Intel Xeon), summing to 12 min."]}}